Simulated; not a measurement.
{"formula": "TiPd2Zn3", "space_group": "P4mm", "property": "Bader charges", "method": {"name": "r²SCAN, with Bader's analysis of the density", "program": "our DFT code", "known_error": "In our tests on over 100 crystals, our DFT code's and VASP's mean charges of an element differed by 0.01 e in the median, and by about 0.3 e at most, in perchlorates, where our DFT code's match a calculation with all the electrons."}, "notes": ["Sites are numbered by element in the order of the structure's list, and are given only where an element's atoms differ by 0.05 e or more.", "A Bader charge is not an oxidation state: in a salt it's usually smaller, and in an alloy it also counts how the atoms share the space.", "Our own script averages the atoms' charges, and gives any maximum of the density on a bond between two like atoms of a non-metal or metalloid to those atoms.", "Electrons between the atoms, as in an electride, count as an atom's unless the density has a maximum there.", "The remaining notes are on the crystal's structure and ground state.", "r²SCAN can give a metal moments that are too large, or that the real one lacks, and can choose the wrong order."], "caution": "The crystal's structure or ground state is in some doubt; see the notes after the results.", "structure": {"cell": {"a": 3.18, "c": 8.608}, "sites": [["Ti", "1a", 0, 0, 0], ["Pd", "1a", 0, 0, 0.3402], ["Pd", "1b", 0.5, 0.5, 0.8338], ["Zn", "1a", 0, 0, 0.6645], ["Zn", "1b", 0.5, 0.5, 0.1801], ["Zn", "1b", 0.5, 0.5, 0.5008]], "relaxed_in": "r²SCAN", "starting_structure": "a calculated one from the Open Quantum Materials Database"}, "values": {"mean_charges_e": {"Ti": 1.37, "Pd": -0.84, "Zn": 0.11}, "charges_of_unlike_sites_e": {"Pd1": -0.64, "Pd2": -1.04, "Zn1": 0.21, "Zn2": -0.2, "Zn3": 0.31}, "mean_basin_volumes_Å3": {"Ti": 10.5, "Pd": 18.4, "Zn": 13.3}}, "ground_state": {"method": "r²SCAN", "program": "our DFT code", "energy_above_hull_meV_per_atom": 73, "magnetic_order": "antiferromagnetic", "kind_of_order_is_decided_in_this_method": false}, "notes_on_the_results": {"notes": ["The remaining notes are on the crystal's structure and ground state.", "The magnetic order is undecided, since the lowest states are too close to rank with confidence."]}, "run_times": {"this_property": ["Our DFT code, r²SCAN single point with Bader charges (12 atoms, 484 k-points, spin-polarised): 59 s on 16 vCPUs (AMD EPYC)."]}}